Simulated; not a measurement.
{"material": "amorphous As₂₂Ge₁₅Te₆₃", "nominal_atomic_percent": {"As": 22.0, "Ge": 15.0, "Te": 63.0}, "how_its_cells_were_made": "A learned potential (a NEP) cooled 6 melts of about 100 atoms (starting temperature 1200 K) at 0.7 K/ps, under 0.3 GPa, and another, PET-MAD, annealed them. VASP, in r²SCAN+rVV10 without spin, then relaxed each glass's atoms and volume at 0 K. The melts were cooled under a load, which was chosen to bring six trial glasses near their measured densities. So fast a quench leaves more disorder than a real glass has, and the composition may really crystallise or unmix.", "cell": "Number 3 of 6. One cell's values scatter about the glass's.", "atoms_in_the_cell": {"As": 22, "Ge": 15, "Te": 63}, "structure": {"method": "A learned potential's quench, last relaxed in r²SCAN+rVV10 by our DFT code.", "cubic_cell_side_angstrom": 14.834, "positions_angstrom": {"As": [[9.51, 11.19, 6.61], [7.11, 0.93, 8.87], [1.54, 0.08, 8.68], [12.75, 11.11, 11.08], [7.71, 1.52, 5.74], [13.07, 5.17, 2.96], [5.01, 9.82, 5.98], [3.95, 12.24, 1.78], [7.39, 3.09, 7.67], [0.37, 3.93, 2.55], [14.31, 6.15, 10.4], [1.39, 2.56, 8.58], [11.79, 8.97, 14.22], [4.57, 2.72, 9.88], [10.07, 9.83, 12.62], [14.68, 14.83, 10.51], [2.25, 2.94, 10.88], [3.8, 14.63, 12.48], [3.59, 3.2, 7.62], [5.18, 7.57, 7.05], [9.83, 7.67, 11.38], [8.49, 9.07, 5.76]], "Ge": [[7.39, 7.24, 2.97], [5.54, 3.97, 1.59], [8.68, 6.35, 14.56], [13.04, 9.53, 9.16], [10.75, 13.28, 9.54], [11.26, 14.73, 0.67], [7.83, 1.12, 11.21], [3.09, 2.26, 4.14], [11.27, 9.07, 3.08], [1.26, 8.55, 6.8], [13.67, 13.13, 2.85], [4.91, 12.44, 12.92], [5.46, 10.02, 9.92], [8.99, 14.36, 8.08], [0.25, 12.35, 7.23]], "Te": [[2.95, 10.68, 12.71], [9.16, 1.32, 0.06], [13.95, 9.42, 12.77], [14.13, 7.0, 5.73], [13.87, 14.66, 6.53], [0.68, 8.76, 9.44], [14.24, 4.33, 14.05], [10.15, 0.59, 6.03], [7.29, 12.55, 6.93], [8.04, 3.04, 3.64], [11.61, 7.32, 9.4], [6.76, 11.97, 11.13], [9.94, 5.03, 5.6], [0.16, 12.21, 10.28], [6.17, 12.56, 0.41], [7.35, 8.56, 8.81], [5.64, 5.14, 10.02], [14.13, 11.85, 0.62], [12.67, 0.72, 2.67], [4.41, 8.52, 11.77], [11.35, 11.91, 3.65], [5.73, 6.68, 0.99], [7.51, 13.58, 4.13], [0.83, 13.25, 4.47], [1.87, 6.12, 2.39], [9.46, 10.58, 9.17], [4.77, 13.03, 4.18], [12.29, 3.62, 5.08], [0.22, 1.09, 14.25], [2.83, 6.41, 7.22], [10.28, 12.31, 1.09], [7.16, 0.86, 1.88], [9.69, 6.2, 2.26], [13.31, 3.78, 11.52], [9.62, 14.09, 11.81], [9.29, 3.31, 11.52], [2.2, 5.58, 10.84], [3.76, 14.12, 9.93], [7.82, 9.83, 3.29], [9.68, 4.19, 8.35], [0.68, 2.9, 4.94], [1.38, 13.32, 14.44], [6.83, 6.19, 5.42], [3.32, 3.1, 0.17], [11.22, 6.5, 13.36], [4.17, 1.04, 6.19], [11.88, 3.87, 0.97], [3.5, 0.91, 1.98], [14.48, 5.1, 8.0], [8.08, 8.94, 14.07], [11.01, 8.2, 5.69], [2.85, 9.51, 4.49], [12.95, 10.74, 6.84], [4.06, 9.61, 1.96], [7.21, 4.99, 12.34], [12.6, 0.32, 13.24], [12.53, 0.63, 9.05], [14.05, 9.03, 3.37], [2.33, 5.85, 13.6], [5.73, 1.55, 12.87], [4.12, 4.65, 3.83], [3.67, 10.72, 8.06], [14.34, 7.39, 1.14]]}}, "density": {"method": "The volume that VASP's r²SCAN+rVV10 gave after the learned potential's quench.", "known_error": "It was about 4% under the measured density in 32 chalcogenide glasses and films.", "g_per_cm3": 5.48}, "thermal_conductivity": {"method": "Calculated by the harmonic theory of Allen and Feldman, in r²SCAN+rVV10 without spin, by our plane-wave PAW DFT code. That relaxed the cell's atoms again at its volume, to 0.003 eV/Å, and found its force constants by perturbation theory, at 300 eV and Γ. They were interpolated to 4×4×4 wavevectors. The long-ranged forces of the Born charges are left out in this cell, where the filled and empty levels at that k-point, which may be a defect's, lie within 0.5 eV, and the levels there are smeared by 0.05 eV. A mode's diffusivity sums its couplings to the others by the heat flux, and we gave that sum's delta function a Gaussian's standard deviation of 0.28 meV, which is four spacings of the lower half of the modes. The modes have Bose–Einstein statistics, and the structure is frozen at every temperature. Anharmonicity, the long free paths of sound waves, any electrons' heat and a film's interfaces are left out.", "known_error": "It usually reads low, and it failed its check on changes. For about 35 chalcogenide glasses and films at room temperature, it gave a median of about 0.75 of the measured value, and 0.6 to 1.15 for eight in ten. Most bulk selenides read about 0.7, as did Ge₂Sb₂Te₅, the best-measured film, while one laboratory's films and two Te-rich glasses mostly read high. It followed the changes among bulk Ge–Ga–Se glasses, but among like tellurides it did worse than assuming none. Other temperatures are unchecked, and many such glasses soften or crystallise below 600 K.", "at_300_k_w_per_m_k": 0.134, "along_x_y_and_z_at_300_k_w_per_m_k": [0.135, 0.131, 0.136], "by_temperature_w_per_m_k": {"100 K": 0.127, "150 K": 0.131, "200 K": 0.133, "250 K": 0.134, "300 K": 0.134, "400 K": 0.134, "500 K": 0.135, "600 K": 0.135}}, "run_times": ["r²SCAN+rVV10 relaxation, perturbation theory and Allen–Feldman sums in our DFT code (100 atoms): 2,733 s on 16 vCPUs (AMD EPYC)."]}